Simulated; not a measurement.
{"material": "Pd(001) on Ca-ended CaZrO₃(010) (orthorhombic perovskite structure)", "family": "metal films on oxides and halides", "design": {"metal": "Pd(001)", "substrate": "CaZrO3(010):Ca"}, "interface": "Pd(001) on Ca-ended CaZrO₃(010) (orthorhombic perovskite structure)", "metal_structure": "fcc", "model": "A clean film on a clean face, at 0 K. It is strained to a common cell with at least six of its atoms to a layer, and never to a smaller one or a multiple of that, even where the two lattices match, so it usually meets the face at many different sites. The work of adhesion is the work to part them, or twice the metal's surface energy if that is less. The contact angle follows from it by the Young–Dupré equation.", "method": "r²SCAN+rVV10 with PAW at 450 eV, in the DFT code. The learned potential PET-MAD searched for the face's reconstruction and the film's placing, and DFT relaxed the lowest that it found, with the ceramic's lower half held and the film's outer layers rigid. There is no dipole correction. Each material's crystal and surface energy, and an insulator's band edges, were calculated once beforehand, and aren't among this design's timed runs.", "check_against_measurements": {"summary": "The work of adhesion was compared with published wetting, mostly read at second hand (Harding 1970, Ogino 1973, Li 1992, Gladkikh 2015, and others). Nearly all is of liquid drops, whose works were divided by 0.78, the median ratio of the liquids' measured tensions to the calculated surface energies. On 46 pairs, changes were 0.73 J/m² off, against 0.84 for predicting none, but changes of substrate alone were no better than predicting none, and Fe, Co and Ni on silica came out about 1 J/m² too low. So the least change is supported only for a change of metal. A single contact angle, fitted to all pairs, does better, at 0.60. Pairs that reacted in the laboratory were left out, though some are allowed here, such as Ti on MgO. The angle was not scored, and the height and the barrier are unchecked. Three pairs that were found later, on Y₂O₃ and BaTiO₃, were missed by 0.4 to 0.6 J/m², and leave those figures nearly as they are. Only 16 of the listed crystals were compared, so the rest are unchecked, as are films of Sb, Bi and compounds.", "properties": {"work of adhesion": {"bar": "missed, with an error in a change of 0.73 J/m² where at most 0.45 was allowed, and 73% of signs right where 80% were needed", "least_change_taken_as_resolved": "0.8 J/m²"}}, "failed": {"a work of adhesion's change between two substrates": "an error in a change of 0.68 J/m², against a bar of 0.45 and 0.60 for predicting no change"}}, "known_limit": "The work to part is the strained film's, while the metal's surface energy is the unstrained one. The contact angle, the cap on the work of adhesion and any interface energy therefore mix the two, and may be biased where the strain changes the film's area by over 5%, as it does in this cell. The size of that bias wasn't calculated.", "warnings": ["This face's ending names its highest atoms, or an ionic crystal's highest cation, which needn't make up its whole outer plane."], "work_of_adhesion_J_per_m2": 1.28, "work_to_part_J_per_m2": 1.28, "work_to_part_before_sides_relax_J_per_m2": 1.65, "work_to_part_by_PET_MAD_J_per_m2": 0.94, "given_back_as_sides_relax_J_per_m2": {"film": 0.27, "ceramic": 0.11}, "contact_angle_degrees": 113, "metal_surface_energy_J_per_m2": 2.1, "ceramic_surface_energy_mean_of_both_faces_J_per_m2": 1.48, "first_layer_above_highest_ceramic_atom_angstrom": 2.31, "first_layer_to_nearest_ceramic_atom": {"Pd–Ca": {"least_angstrom": 2.75, "mean_angstrom": 2.97, "film_atoms": 9, "film_atoms_near_the_least": 7, "near_means_within_angstrom": 0.35}, "Pd–O": {"least_angstrom": 2.13, "mean_angstrom": 2.87, "film_atoms": 9, "film_atoms_near_the_least": 4, "near_means_within_angstrom": 0.35}, "Pd–Zr": {"least_angstrom": 4.11, "mean_angstrom": 4.54, "film_atoms": 9, "film_atoms_near_the_least": 4, "near_means_within_angstrom": 0.35}}, "in_the_top_angstrom_of_a_cell_of_the_bare_face": "2 O and 2 Ca", "area_angstrom2": 64.1, "film_principal_strains": [-0.0141, -0.0467], "angle_as_laid_between_film_shortest_in_plane_bond_and_face_shortest_repeat_degrees": 46.0, "k_mesh": [3, 3, 1], "electron_barrier_with_HSE06_edges_eV": 2.7, "ceramic_HSE06_gap_on_its_mesh_eV": 5.66, "barrier_range_over_the_middle_atoms_eV": 0.18, "barrier_definition": "The bulk's HSE06 conduction edge, lined up on the electrostatic potential at the slab's middle atoms, less the slab's r²SCAN+rVV10 Fermi level. The range is the span of those atoms' line-ups. That span is between single sites of a thin, relaxed slab, and isn't the mean's error. In 173 test designs the innermost atoms alone moved the mean by at most about 0.25 eV.", "bulk_HSE06_and_r2SCAN_edges_seconds_on_16_CPUs": 69, "crystals": ["CaZrO₃ is indexed in Pnma, with a = 5.755 Å, b = 7.991 Å, c = 5.565 Å, as DFT relaxed it. It started from the Crystallography Open Database's entry 1532747, which PET-MAD relaxed first."], "structure_relaxed_by_PET_MAD": {"cell_angstrom": [[5.565, 5.755, 0.0], [-5.565, 5.755, 0.0], [0.0, 0.0, 33.885]], "elements": ["Ca", "Ca", "Ca", "Ca", "O", "O", "O", "O", "O", "O", "O", "O", "Zr", "Zr", "Zr", "Zr", "O", "O", "O", "O", "Ca", "Ca", "Ca", "Ca", "O", "O", "O", "O", "O", "O", "O", "O", "Zr", "Zr", "Zr", "Zr", "O", "O", "O", "O", "Ca", "Ca", "Ca", "Ca", "O", "O", "O", "O", "O", "O", "O", "O", "Zr", "Zr", "Zr", "Zr", "O", "O", "O", "O", "Ca", "Ca", "Ca", "Ca", "O", "O", "O", "O", "O", "O", "O", "O", "Zr", "Zr", "Zr", "Zr", "O", "O", "O", "O", "Pd", "Pd", "Pd", "Pd", "Pd", "Pd", "Pd", "Pd", "Pd", "Pd", "Pd", "Pd", "Pd", "Pd", "Pd", "Pd", "Pd", "Pd", "Pd", "Pd", "Pd", "Pd", "Pd", "Pd", "Pd", "Pd", "Pd", "Pd", "Pd", "Pd", "Pd", "Pd", "Pd", "Pd", "Pd", "Pd"], "positions_angstrom": [[-2.706, 5.515, 19.73], [2.679, 5.34, 19.735], [0.05, 8.258, 19.796], [-0.008, 2.555, 19.754], [-2.18, 3.249, 19.864], [-2.207, 8.716, 19.865], [4.855, 6.027, 19.884], [-0.439, 5.962, 19.86], [1.719, 6.905, 18.306], [-3.914, 6.889, 18.33], [1.072, 9.774, 18.349], [1.106, 4.003, 18.31], [2.8, 8.644, 17.941], [2.796, 2.824, 17.906], [-5.616, 5.726, 17.982], [0.018, 5.739, 17.876], [-1.703, 4.648, 17.425], [3.829, 4.604, 17.464], [-1.08, 1.759, 17.45], [-1.067, 7.478, 17.424], [2.87, 6.071, 15.905], [-2.764, 6.018, 15.868], [-0.053, 3.15, 15.887], [-0.053, 8.93, 15.888], [2.201, 8.415, 15.881], [2.192, 2.592, 15.87], [-5.022, 5.506, 15.892], [0.627, 5.489, 15.861], [-1.092, 1.732, 14.33], [-1.075, 7.492, 14.318], [-1.69, 4.614, 14.319], [3.857, 4.61, 14.328], [-5.571, 5.75, 13.897], [0.007, 5.751, 13.886], [2.78, 8.632, 13.891], [2.785, 2.87, 13.888], [1.09, 9.779, 13.427], [1.098, 4.019, 13.408], [1.69, 6.905, 13.414], [-3.876, 6.89, 13.427], [-2.859, 5.455, 11.866], [2.706, 5.455, 11.866], [0.076, 8.333, 11.866], [0.076, 2.578, 11.866], [-2.177, 3.12, 11.866], [-2.178, 8.875, 11.866], [4.96, 5.998, 11.866], [-0.605, 5.998, 11.866], [1.654, 6.937, 10.366], [-3.911, 6.937, 10.366], [1.128, 9.814, 10.365], [1.128, 4.059, 10.365], [2.785, 8.618, 9.888], [-2.78, 8.618, 9.888], [-0.002, 11.496, 9.888], [-0.002, 5.741, 9.888], [-1.665, 4.584, 9.385], [3.899, 4.584, 9.385], [-1.117, 1.706, 9.384], [-1.117, 7.461, 9.384], [2.939, 6.009, 7.749], [-2.625, 6.009, 7.749], [-0.157, 3.131, 7.749], [-0.157, 8.887, 7.749], [2.148, 8.412, 7.872], [2.148, 2.656, 7.872], [-4.93, 5.534, 7.872], [0.634, 5.534, 7.872], [-1.201, 1.574, 6.319], [-1.201, 7.33, 6.319], [-1.581, 4.452, 6.319], [3.983, 4.452, 6.319], [-5.436, 5.768, 5.963], [0.129, 5.768, 5.963], [2.654, 8.645, 5.963], [2.654, 2.89, 5.963], [1.073, 9.754, 5.5], [1.073, 3.999, 5.5], [1.71, 6.876, 5.5], [-3.855, 6.876, 5.5], [-0.528, 5.898, 21.995], [1.832, 4.517, 22.368], [-2.116, 8.268, 21.974], [-2.059, 3.545, 22.005], [0.392, 2.258, 22.471], [-3.468, 5.932, 22.428], [1.809, 7.342, 22.282], [4.312, 6.004, 22.049], [0.34, 9.651, 22.349], [0.065, 7.86, 24.317], [1.977, 5.974, 24.512], [3.902, 4.153, 24.268], [-1.682, 5.932, 24.379], [0.092, 4.048, 24.387], [2.153, 2.195, 24.403], [-3.472, 3.932, 24.37], [-1.667, 2.014, 24.297], [0.263, 0.195, 24.408], [0.18, 5.953, 26.439], [2.035, 4.034, 26.439], [-1.675, 7.871, 26.439], [-1.675, 4.034, 26.439], [0.18, 2.116, 26.439], [-3.53, 5.953, 26.439], [2.035, 7.871, 26.439], [3.89, 5.953, 26.439], [0.18, 9.789, 26.439], [0.18, 7.871, 28.385], [2.035, 5.952, 28.385], [3.89, 4.034, 28.385], [-1.675, 5.952, 28.385], [0.18, 4.034, 28.385], [2.035, 2.116, 28.385], [-3.53, 4.034, 28.385], [-1.675, 2.116, 28.385], [0.18, 0.197, 28.385]]}, "structure_relaxed_by_DFT": {"cell_angstrom": [[5.565, 5.755, 0.0], [-5.565, 5.755, 0.0], [0.0, 0.0, 33.885]], "elements": ["Ca", "Ca", "Ca", "Ca", "O", "O", "O", "O", "O", "O", "O", "O", "Zr", "Zr", "Zr", "Zr", "O", "O", "O", "O", "Ca", "Ca", "Ca", "Ca", "O", "O", "O", "O", "O", "O", "O", "O", "Zr", "Zr", "Zr", "Zr", "O", "O", "O", "O", "Ca", "Ca", "Ca", "Ca", "O", "O", "O", "O", "O", "O", "O", "O", "Zr", "Zr", "Zr", "Zr", "O", "O", "O", "O", "Ca", "Ca", "Ca", "Ca", "O", "O", "O", "O", "O", "O", "O", "O", "Zr", "Zr", "Zr", "Zr", "O", "O", "O", "O", "Pd", "Pd", "Pd", "Pd", "Pd", "Pd", "Pd", "Pd", "Pd", "Pd", "Pd", "Pd", "Pd", "Pd", "Pd", "Pd", "Pd", "Pd", "Pd", "Pd", "Pd", "Pd", "Pd", "Pd", "Pd", "Pd", "Pd", "Pd", "Pd", "Pd", "Pd", "Pd", "Pd", "Pd", "Pd", "Pd"], "positions_angstrom": [[-2.718, 5.503, 19.684], [2.68, 5.338, 19.685], [0.039, 8.255, 19.739], [-0.023, 2.549, 19.7], [-2.167, 3.263, 19.834], [-2.184, 8.763, 19.837], [4.819, 6.049, 19.852], [-0.473, 5.982, 19.828], [1.703, 6.923, 18.304], [-3.932, 6.915, 18.35], [1.073, 9.797, 18.35], [1.099, 4.019, 18.309], [2.79, 8.649, 17.904], [2.785, 2.833, 17.871], [-5.62, 5.733, 17.944], [0.008, 5.744, 17.841], [-1.725, 4.676, 17.412], [3.81, 4.629, 17.448], [-1.075, 1.786, 17.437], [-1.062, 7.506, 17.417], [2.87, 6.08, 15.864], [-2.766, 6.024, 15.822], [-0.06, 3.158, 15.846], [-0.063, 8.942, 15.854], [2.193, 8.426, 15.875], [2.185, 2.596, 15.865], [-5.028, 5.52, 15.891], [0.629, 5.497, 15.855], [-1.102, 1.727, 14.328], [-1.085, 7.485, 14.323], [-1.685, 4.606, 14.32], [3.862, 4.605, 14.33], [-5.577, 5.752, 13.876], [0.003, 5.753, 13.868], [2.779, 8.634, 13.87], [2.785, 2.873, 13.87], [1.083, 9.772, 13.434], [1.088, 4.007, 13.42], [1.694, 6.897, 13.42], [-3.871, 6.88, 13.437], [-2.859, 5.455, 11.866], [2.706, 5.455, 11.866], [0.076, 8.333, 11.866], [0.076, 2.578, 11.866], [-2.177, 3.12, 11.866], [-2.178, 8.875, 11.866], [4.96, 5.998, 11.866], [-0.605, 5.998, 11.866], [1.654, 6.937, 10.366], [-3.911, 6.937, 10.366], [1.128, 9.814, 10.365], [1.128, 4.059, 10.365], [2.785, 8.618, 9.888], [-2.78, 8.618, 9.888], [-0.002, 11.496, 9.888], [-0.002, 5.741, 9.888], [-1.665, 4.584, 9.385], [3.899, 4.584, 9.385], [-1.117, 1.706, 9.384], [-1.117, 7.461, 9.384], [2.939, 6.009, 7.749], [-2.625, 6.009, 7.749], [-0.157, 3.131, 7.749], [-0.157, 8.887, 7.749], [2.148, 8.412, 7.872], [2.148, 2.656, 7.872], [-4.93, 5.534, 7.872], [0.634, 5.534, 7.872], [-1.201, 1.574, 6.319], [-1.201, 7.33, 6.319], [-1.581, 4.452, 6.319], [3.983, 4.452, 6.319], [-5.436, 5.768, 5.963], [0.129, 5.768, 5.963], [2.654, 8.645, 5.963], [2.654, 2.89, 5.963], [1.073, 9.754, 5.5], [1.073, 3.999, 5.5], [1.71, 6.876, 5.5], [-3.855, 6.876, 5.5], [-0.537, 5.93, 21.954], [1.833, 4.53, 22.29], [-2.141, 8.257, 21.919], [-2.047, 3.575, 21.967], [0.372, 2.268, 22.41], [-3.484, 5.93, 22.393], [1.827, 7.361, 22.19], [4.291, 5.998, 22.006], [0.322, 9.644, 22.289], [0.112, 7.848, 24.253], [2.026, 5.982, 24.415], [3.905, 4.112, 24.196], [-1.664, 5.946, 24.31], [0.124, 4.076, 24.312], [2.133, 2.181, 24.329], [-3.477, 3.959, 24.302], [-1.66, 2.061, 24.234], [0.223, 0.195, 24.332], [0.196, 5.958, 26.342], [2.05, 4.04, 26.342], [-1.66, 7.877, 26.342], [-1.66, 4.04, 26.342], [0.196, 2.121, 26.342], [-3.514, 5.958, 26.342], [2.05, 7.877, 26.342], [3.905, 5.958, 26.342], [0.196, 9.795, 26.342], [0.196, 7.877, 28.288], [2.05, 5.958, 28.288], [3.905, 4.04, 28.288], [-1.66, 5.958, 28.288], [0.196, 4.04, 28.288], [2.05, 2.121, 28.288], [-3.514, 4.04, 28.288], [-1.66, 2.121, 28.288], [0.196, 0.203, 28.288]]}, "run_times": ["search of a film's placings with PET-MAD (116 atoms): 97 s on 16 vCPUs (Intel Xeon).", "r²SCAN+rVV10 relaxation of a slab, 5 runs (36 to 116 atoms): 58 to 350 s each on 16 vCPUs (AMD EPYC, Intel Xeon).", "r²SCAN+rVV10 levels of a slab (116 atoms): 79 s on 16 vCPUs (AMD EPYC)."]}